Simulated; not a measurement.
{"formula": "Ba3GeO5", "space_group": "I4/mcm", "property": "surface energy and band edges", "of": {"face": "(1 1 2)", "termination": "half a plane of Ba, with O at 0.18 Å beneath it as cut"}, "method": {"name": "r²SCAN on a slab, with HSE06 for the band edges that are marked so", "program": "dft", "known_error": "In our tests on ten faces, ionisation energies were on average 0.4 eV off in HSE06 and 0.8 in r²SCAN, and up to 1.1 and 1.7 too low (MgO), and seven faces' affinities 0.3 and 0.4 eV off on average, and up to 0.9 and 1.2; the surface energy is untested."}, "notes": ["The cut leaves half of one plane on each side, and a face that ends in a whole plane can have very different values.", "The cut breaks 29.8 Ba–O (2.64 to 3.05 Å) bonds per nm², for the two new faces together.", "The slab is bare and stoichiometric. A learned potential (PET-OMat) chose its cut and starting positions, from which r²SCAN relaxed it, with its middle held. A reconstruction may have been missed.", "The remaining notes are on the crystal's structure and ground state.", "The gap in r²SCAN is typically 20 to 30% too narrow, by our tests."], "values": {"surface_energy_J_per_m2": 0.77, "ionisation_energy_eV": 2.52, "electron_affinity_eV": -1.13, "ionisation_energy_hse06_eV": 3.17, "electron_affinity_hse06_eV": -1.38, "tensile_surface_stress_averaged_over_directions_N_per_m": 0.0, "outer_atoms_move_out_from_slab_middle_A": {"Ba": {"least": -0.45, "greatest": -0.28}}}, "structure": {"cell": {"a": 7.319, "c": 11.636}, "sites": [["Ba", "4a", 0, 0, 0.25], ["Ba", "8h", 0.1818, 0.6818, 0], ["Ge", "4b", 0, 0.5, 0.25], ["O", "4c", 0, 0, 0], ["O", "16l", 0.1348, 0.6348, 0.3424]], "relaxed_in": "r²SCAN", "starting_structure": "a calculated one from the Materials Project", "slab": {"atoms": 90, "thickness_A": 19.3, "surface_cell": {"a": 7.79, "b": 10.35, "gamma": 90.0}}}, "ground_state": {"method": "r²SCAN", "program": "dft", "energy_above_hull_meV_per_atom": 0, "magnetic_order": "none"}, "notes_on_the_results": {"notes": ["The slab's lowest empty level lies 1.5 eV below the crystal's conduction band. It isn't counted as a state of the face, since it is bound by under 0.7 eV, if at all, and so probably spreads into the vacuum."]}, "run_times": {"this_property": ["The learned potential PET-OMat, first guess at the structure, which DFT may not use (18 atoms): 12 s on 4 vCPUs (AMD EPYC).", "The learned potential PET-OMat, screening and relaxations of candidate slabs, 3 runs (at most 128 atoms): from 4.1 min (1 face) to 11 min (12 faces) on 16 vCPUs (AMD EPYC), summing to 20 min.", "r²SCAN relaxation in a fixed cell, 2 runs (54 atoms, 6 k-points, cell with vacuum): 79 s (7 steps) and 80 s (5 steps) on 4 vCPUs.", "r²SCAN relaxation in a fixed cell, 6 runs (6 k-points, cell with vacuum): from 20 s (54 atoms, 6 steps) to 1.9 min (108 atoms, 9 steps) on 16 vCPUs (AMD EPYC), summing to 6.7 min.", "r²SCAN single point, 10 runs: from 7 s (36 atoms, 24 k-points) to 54 s (108 atoms, 6 k-points, cell with vacuum) on 16 vCPUs (AMD EPYC), summing to 4.7 min.", "r²SCAN single point, 5 runs: from 15 s (18 atoms, 42 k-points) to 47 s (54 atoms, 6 k-points, cell with vacuum) on 4 vCPUs, summing to 2.6 min.", "r²SCAN single point with band energies, 4 runs (6 k-points, cell with vacuum): from 87 s (90 atoms, bands at 14 k-points) to 2.3 min (108 atoms, bands at 17 k-points) on 16 vCPUs (AMD EPYC), summing to 7.2 min.", "r²SCAN single point with band energies, 2 runs (18 atoms, bands at 1 k-point): 6 s (16 k-points) and 7 s (3×3×3 k-mesh) on 4 vCPUs (AMD EPYC).", "HSE06 single point with band energies (18 atoms, 16 k-points, bands at 1 k-point): 14 s on 16 vCPUs (Intel Xeon).", "HSE06 single point, 3 runs (54 atoms, 4 k-points, cell with vacuum): 27 to 43 min each on 16 vCPUs (AMD EPYC), summing to 1.8 h.", "HSE06 single point (72 atoms, 2 k-points, cell with vacuum): 13 min on 32 vCPUs (AMD EPYC).", "Together these used 46 vCPU-hours.", "These runs were for 4 cuts of its faces together."]}}